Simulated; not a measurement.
{"material": "amorphous Ga₀.₆Hf₀.₄O₁.₇ on AlGaAs₂", "family": "amorphous insulators on silicon, germanium and other cubic channels", "design": {"channel": "AlGaAs2", "host": "Ga", "guest": "Hf", "share": 0.4, "nitrogen": 0}, "what": "one cell of amorphous Ga₀.₆Hf₀.₄O₁.₇", "formula": "Ga24Hf16O68", "method": "Quenched from the melt with the learned potential PET-MAD, which also gave the vibrations, and relaxed with its cell in r²SCAN (our DFT code). The gap with vibrations is from one snapshot, so its difference from the gap at rest is noisy. A gap is at Γ. It passes over one filled level for every 20 anions, and up to as many empty ones that are spread over fewer than ten atoms. The optical permittivity is from r²SCAN in VASP.", "check_against_measurements": {"summary": "This method failed its check, against internal photoemission from one group on 12 channels and photoemission from seven groups on silicon. Between channels, a change in the insulator's conduction edge over the channel's valence edge was 0.68 eV off (root mean square), where 0.5 was allowed and predicting no change gives 0.70. A change of insulator was 0.69 eV off for electrons, against 0.64, and 0.87 for holes, against 0.92. Without silica, both were about twice as far off as predicting no change. Against internal photoemission, the conduction edges of insulators other than silica lay 0.5 eV too low on silicon, on average, and 0.5 eV too high on germanium. Barriers for holes were 0.7 eV too high on average, and Al₂O₃'s and HfO₂'s on silicon 0.9 to 2.3 eV too high. Nine of the alloy channels weren't compared, SiGe among them. The channel's gap, which the barrier for electrons subtracts, is unchecked, as are the density, the permittivity and the bonds.", "properties": {}}, "caveats": ["By our own rule, a cell is partly crystallised if its cations' strongest Bragg peak is over half a perfect crystal's. Glassy ones have 0.15 to 0.4 of it, and some lie between.", "The hybrid's gaps of these glasses can miss those of real films by about 2 eV either way. Silica's is 9.9 eV against a measured 8.9 (Afanas'ev and Stesmans, 2000)."], "quench_ps": 14.4, "partly_crystallised": false, "density_g_cm3": 6.848, "optical_permittivity_zz": 3.735, "gap_ev": {"r2scan": 3.495, "hse06": 4.593, "dielectric_dependent_pbe0": 5.51, "dielectric_dependent_pbe0_with_vibrations": 5.39}, "cations": {"Ga": {"anions_around": 4.708, "median_bond_angstrom": 1.913}, "Hf": {"anions_around": 6.438, "median_bond_angstrom": 2.112}}, "largest_force_left_ev_angstrom": 0.049, "structure_from_learned_potential": {"lattice_angstrom": [[11.079, 0.0, 0.0], [0.0, 11.079, 0.0], [0.0, 0.0, 11.079]], "sites_fractional": [["Hf", 0.5816, 0.4115, 0.323], ["Ga", 0.501, 0.3798, 0.6447], ["Hf", 0.8597, 0.423, 0.094], ["O", 0.6349, 0.171, 0.9503], ["Ga", 0.8631, 0.3989, 0.4589], ["O", 0.1108, 0.6461, 0.7277], ["Ga", 0.3761, 0.1983, 0.801], ["Hf", 0.1828, 0.5744, 0.1094], ["O", 0.5992, 0.2271, 0.2845], ["O", 0.7537, 0.3737, 0.2247], ["O", 0.3567, 0.5138, 0.0879], ["Hf", 0.7741, 0.8579, 0.9481], ["O", 0.5354, 0.2879, 0.7796], ["O", 0.3951, 0.612, 0.8152], ["O", 0.2079, 0.552, 0.293], ["O", 0.8694, 0.017, 0.9602], ["Hf", 0.6394, 0.0637, 0.7989], ["O", 0.5832, 0.5267, 0.9305], ["Ga", 0.814, 0.172, 0.9822], ["Hf", 0.1576, 0.7969, 0.6061], ["Ga", 0.0795, 0.4469, 0.34], ["Ga", 0.9328, 0.6989, 0.4579], ["O", 0.1222, 0.41, 0.7099], ["O", 0.2051, 0.365, 0.4454], ["Hf", 0.0698, 0.155, 0.2287], ["O", 0.1871, 0.1153, 0.3617], ["O", 0.2147, 0.2799, 0.1905], ["Ga", 0.5023, 0.5875, 0.0654], ["Ga", 0.3024, 0.2519, 0.3437], ["O", 0.9537, 0.8302, 0.8891], ["O", 0.246, 0.6636, 0.5217], ["O", 0.4009, 0.388, 0.3138], ["O", 0.3361, 0.3659, 0.8585], ["O", 0.3053, 0.1986, 0.6521], ["O", 0.6195, 0.8052, 0.3206], ["Hf", 0.9559, 0.0074, 0.7858], ["O", 0.5288, 0.9635, 0.5306], ["Ga", 0.8201, 0.7959, 0.6737], ["O", 0.6453, 0.7339, 0.5942], ["Ga", 0.6631, 0.9472, 0.2196], ["Hf", 0.8014, 0.1926, 0.2835], ["O", 0.1655, 0.4413, 0.9879], ["O", 0.0447, 0.8276, 0.4488], ["O", 0.0626, 0.7157, 0.0854], ["O", 0.1166, 0.0471, 0.1083], ["Hf", 0.326, 0.5308, 0.4413], ["Ga", 0.8241, 0.2042, 0.6287], ["O", 0.6198, 0.9352, 0.9249], ["O", 0.9423, 0.0853, 0.5995], ["O", 0.8064, 0.5991, 0.1013], ["O", 0.4074, 0.1292, 0.3979], ["Ga", 0.9406, 0.6646, 0.1747], ["O", 0.3217, 0.8753, 0.276], ["O", 0.9888, 0.5298, 0.4568], ["O", 0.8308, 0.1639, 0.7979], ["O", 0.4576, 0.052, 0.7626], ["O", 0.305, 0.917, 0.9978], ["O", 0.4545, 0.7478, 0.0454], ["O", 0.9369, 0.0655, 0.3276], ["O", 0.5015, 0.3123, 0.0677], ["O", 0.5148, 0.0073, 0.1577], ["Ga", 0.2007, 0.0442, 0.9701], ["O", 0.21, 0.6652, 0.9353], ["O", 0.0155, 0.5007, 0.1801], ["Ga", 0.3036, 0.9922, 0.3875], ["Ga", 0.7031, 0.6891, 0.2256], ["Ga", 0.2221, 0.3266, 0.609], ["O", 0.7314, 0.0966, 0.142], ["O", 0.5472, 0.3237, 0.4969], ["O", 0.5893, 0.5658, 0.2051], ["O", 0.6055, 0.5101, 0.6701], ["O", 0.7716, 0.936, 0.7499], ["O", 0.8775, 0.6487, 0.6134], ["Ga", 0.409, 0.9328, 0.6524], ["Hf", 0.5794, 0.6536, 0.7784], ["Ga", 0.6494, 0.8648, 0.474], ["Hf", 0.2427, 0.5127, 0.8187], ["O", 0.8161, 0.8591, 0.5045], ["O", 0.7709, 0.3491, 0.959], ["O", 0.9939, 0.8651, 0.6692], ["O", 0.9211, 0.2366, 0.119], ["O", 0.9564, 0.5472, 0.8773], ["O", 0.256, 0.8584, 0.7494], ["O", 0.741, 0.8272, 0.1271], ["O", 0.6963, 0.031, 0.3657], ["O", 0.5013, 0.564, 0.4333], ["Ga", 0.6384, 0.5866, 0.524], ["Ga", 0.6024, 0.3525, 0.9253], ["Ga", 0.3976, 0.889, 0.1354], ["Hf", 0.5815, 0.1416, 0.4628], ["O", 0.4856, 0.8105, 0.7547], ["O", 0.3481, 0.4505, 0.6185], ["O", 0.877, 0.3709, 0.6273], ["O", 0.6672, 0.1357, 0.6262], ["O", 0.1116, 0.0656, 0.8379], ["O", 0.8571, 0.6988, 0.3102], ["Ga", 0.0409, 0.6959, 0.8964], ["Ga", 0.571, 0.1611, 0.1151], ["O", 0.971, 0.3157, 0.3442], ["O", 0.7741, 0.2457, 0.4559], ["Ga", 0.9429, 0.9716, 0.4738], ["Hf", 0.3498, 0.7846, 0.88], ["Hf", 0.3153, 0.3326, 0.042], ["Hf", 0.9701, 0.5141, 0.7042], ["O", 0.2822, 0.9248, 0.5385], ["O", 0.3196, 0.165, 0.9605], ["O", 0.7295, 0.4979, 0.4219], ["O", 0.7396, 0.7167, 0.8262]]}, "structure_after_r2scan": {"lattice_angstrom": [[11.373, -0.03, -0.052], [-0.03, 10.944, 0.152], [-0.052, 0.152, 10.946]], "sites_fractional": [["Hf", 0.5805, 0.4106, 0.3214], ["Ga", 0.4977, 0.3777, 0.6426], ["Hf", 0.8599, 0.4225, 0.0909], ["O", 0.6321, 0.1673, 0.9538], ["Ga", 0.8576, 0.4062, 0.4566], ["O", 0.1095, 0.6515, 0.7224], ["Ga", 0.3755, 0.1946, 0.8056], ["Hf", 0.1782, 0.5746, 0.1063], ["O", 0.6012, 0.2264, 0.2832], ["O", 0.758, 0.3745, 0.2251], ["O", 0.3519, 0.5169, 0.0884], ["Hf", 0.7767, 0.8499, 0.9463], ["O", 0.5286, 0.2876, 0.7832], ["O", 0.3883, 0.6107, 0.8141], ["O", 0.2035, 0.5529, 0.2917], ["O", 0.8702, 0.0069, 0.9637], ["Hf", 0.6383, 0.0623, 0.8017], ["O", 0.5741, 0.5236, 0.9324], ["Ga", 0.8128, 0.1642, 0.9878], ["Hf", 0.1671, 0.7996, 0.5983], ["Ga", 0.0761, 0.4498, 0.3464], ["Ga", 0.9303, 0.7061, 0.4615], ["O", 0.1237, 0.4119, 0.7041], ["O", 0.204, 0.3633, 0.4432], ["Hf", 0.0716, 0.1513, 0.2317], ["O", 0.1913, 0.1108, 0.3645], ["O", 0.2133, 0.2781, 0.1898], ["Ga", 0.4969, 0.5858, 0.0675], ["Ga", 0.301, 0.2524, 0.3435], ["O", 0.9414, 0.8203, 0.8524], ["O", 0.2533, 0.6613, 0.5198], ["O", 0.4023, 0.3864, 0.31], ["O", 0.3311, 0.3646, 0.8587], ["O", 0.2994, 0.1919, 0.6585], ["O", 0.6298, 0.8005, 0.3238], ["Hf", 0.9541, 0.0128, 0.7815], ["O", 0.5372, 0.9637, 0.531], ["Ga", 0.7955, 0.7846, 0.6808], ["O", 0.647, 0.7368, 0.5933], ["Ga", 0.6696, 0.9449, 0.2182], ["Hf", 0.8088, 0.1922, 0.2902], ["O", 0.1674, 0.4393, 0.9885], ["O", 0.0501, 0.8188, 0.4445], ["O", 0.0555, 0.7163, 0.0733], ["O", 0.1168, 0.0389, 0.1171], ["Hf", 0.3266, 0.5311, 0.4362], ["Ga", 0.8133, 0.2133, 0.6334], ["O", 0.6262, 0.9268, 0.9255], ["O", 0.9308, 0.1036, 0.6047], ["O", 0.8087, 0.6014, 0.0978], ["O", 0.4099, 0.1303, 0.3944], ["Ga", 0.9415, 0.6644, 0.1729], ["O", 0.3295, 0.8736, 0.2728], ["O", 0.9862, 0.5316, 0.4636], ["O", 0.8231, 0.1647, 0.8056], ["O", 0.4603, 0.0506, 0.7653], ["O", 0.3049, 0.9151, 0.9991], ["O", 0.458, 0.7486, 0.0423], ["O", 0.9425, 0.0673, 0.3392], ["O", 0.4997, 0.3119, 0.0686], ["O", 0.5228, 0.0032, 0.1586], ["Ga", 0.1982, 0.0414, 0.9767], ["O", 0.2073, 0.6678, 0.932], ["O", 0.0149, 0.5012, 0.1793], ["Ga", 0.3104, 0.9914, 0.3812], ["Ga", 0.7091, 0.6845, 0.2267], ["Ga", 0.2225, 0.3238, 0.6101], ["O", 0.736, 0.0998, 0.1455], ["O", 0.5461, 0.3231, 0.496], ["O", 0.5925, 0.5652, 0.2018], ["O", 0.5962, 0.5116, 0.6665], ["O", 0.7717, 0.9362, 0.7465], ["O", 0.8803, 0.6549, 0.6213], ["Ga", 0.4166, 0.9338, 0.6501], ["Hf", 0.569, 0.6471, 0.7811], ["Ga", 0.662, 0.8737, 0.4716], ["Hf", 0.2382, 0.5129, 0.818], ["O", 0.825, 0.8594, 0.5102], ["O", 0.7645, 0.3491, 0.9615], ["O", 0.0291, 0.9096, 0.6465], ["O", 0.9245, 0.2355, 0.1211], ["O", 0.9615, 0.5425, 0.8762], ["O", 0.257, 0.862, 0.7483], ["O", 0.7449, 0.827, 0.1278], ["O", 0.6992, 0.0292, 0.3687], ["O", 0.4982, 0.5656, 0.4272], ["Ga", 0.6305, 0.5915, 0.5183], ["Ga", 0.6005, 0.3493, 0.9276], ["Ga", 0.406, 0.8869, 0.1322], ["Hf", 0.5812, 0.1413, 0.4611], ["O", 0.4846, 0.8088, 0.7541], ["O", 0.3489, 0.4442, 0.6125], ["O", 0.8683, 0.3785, 0.63], ["O", 0.6624, 0.1419, 0.6291], ["O", 0.1006, 0.0693, 0.8511], ["O", 0.8606, 0.6956, 0.3091], ["Ga", 0.0403, 0.6971, 0.8885], ["Ga", 0.574, 0.1616, 0.1197], ["O", 0.9666, 0.3196, 0.3503], ["O", 0.768, 0.2526, 0.456], ["Ga", 0.9562, 0.9731, 0.4949], ["Hf", 0.3468, 0.7852, 0.8783], ["Hf", 0.3164, 0.3319, 0.0444], ["Hf", 0.9722, 0.5132, 0.7005], ["O", 0.2971, 0.9204, 0.5339], ["O", 0.3182, 0.1611, 0.9666], ["O", 0.7242, 0.5045, 0.42], ["O", 0.7274, 0.7081, 0.829]]}, "run_times": ["r²SCAN and HSE06 on the channel's crystal in our DFT code (8 atoms): 41 s on 16 vCPUs (AMD EPYC).", "melt, quench and vibrations of the glass with PET-MAD, 6 runs (108 atoms): 5,828 to 6,264 s each on 4 vCPUs (AMD EPYC).", "r²SCAN relaxation of the glass in our DFT code, 6 runs (108 atoms): 236 to 1,474 s each on 16 vCPUs (AMD EPYC, Intel Xeon).", "levels of the glass in our DFT code, once with HSE06 and twice with dielectric-dependent PBE0, 6 runs (108 atoms): 441 to 980 s each on 16 vCPUs (AMD EPYC, Intel Xeon).", "melt and quench of the insulator on the channel with PET-MAD, 10 runs (243 atoms): 698 to 1,610 s each on 16 vCPUs (AMD EPYC, Intel Xeon).", "r²SCAN relaxation of the stack in our DFT code, 10 runs (243 atoms): 259 to 1,030 s each on 16 vCPUs (AMD EPYC, Intel Xeon)."]}